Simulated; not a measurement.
{"formula": "C11H9CuIN3O", "space_group": "P-1", "property": "band gap", "method": {"name": "HSE06, without phonons or spin–orbit coupling, but for the values that name the coupling", "program": "dft", "known_error": "In our tests on 80 compounds of Cu or Ag, HSE06 missed the measured gap by 0.35 eV on average, and was usually too narrow."}, "notes": ["The change that spin–orbit coupling makes to the gap is from HSE06 made self-consistent with it.", "Coordinates of k are in the reciprocal axes of the conventional cell.", "The remaining notes are on the crystal's structure and ground state.", "r²SCAN binds monovalent Cu in halides too weakly against divalent Cu and the metal, by 0.3 to 0.5 eV for each Cu atom in our tests against measurement. So it makes the real CuCl, CuBr and CuI unstable, and halides with less Cu too stable."], "values": {"band_gap_eV": 2.67, "gap_type": "direct", "valence_top_at": "zone-boundary point k = (0.5, 0, 0)", "conduction_bottom_at": "zone-boundary point k = (0.5, 0, 0)", "least_direct_gap_eV": 2.67, "band_gap_with_spin_orbit_eV": 2.63, "least_direct_gap_with_spin_orbit_eV": 2.63}, "structure": {"cell": {"a": 8.567, "b": 8.754, "c": 9.231, "alpha": 69.69, "beta": 69.55, "gamma": 85.41}, "sites": [["Cu", "2i", 0.0652, 0.1041, 0.3617], ["C", "2i", 0.0077, 0.7411, 0.1603], ["C", "2i", 0.1254, 0.8056, 0.8685], ["C", "2i", 0.1474, 0.7538, 0.0205], ["C", "2i", 0.1445, 0.2136, 0.8588], ["C", "2i", 0.1548, 0.1609, 0.0148], ["C", "2i", 0.2213, 0.426, 0.2092], ["C", "2i", 0.3134, 0.713, 0.0358], ["C", "2i", 0.3301, 0.5588, 0.1597], ["C", "2i", 0.3469, 0.2637, 0.3883], ["C", "2i", 0.4536, 0.5382, 0.2307], ["C", "2i", 0.4614, 0.3892, 0.3463], ["O", "2i", 0.4257, 0.9479, 0.837], ["N", "2i", 0.0226, 0.1538, 0.1496], ["N", "2i", 0.2289, 0.2813, 0.3202], ["N", "2i", 0.4483, 0.8032, 0.9495], ["H", "2i", 0.0199, 0.7005, 0.2807], ["H", "2i", 0.1239, 0.4351, 0.1572], ["H", "2i", 0.2289, 0.8139, 0.7569], ["H", "2i", 0.2545, 0.2165, 0.7541], ["H", "2i", 0.2718, 0.1241, 0.0344], ["H", "2i", 0.3495, 0.1445, 0.4774], ["H", "2i", 0.4452, 0.6312, 0.5952], ["H", "2i", 0.4614, 0.0019, 0.2232], ["H", "2i", 0.4603, 0.3607, 0.8043], ["I", "2i", 0.2116, 0.8289, 0.4322]], "relaxed_in": "r²SCAN+rVV10", "starting_structure": "a measured one from the Crystallography Open Database"}, "ground_state": {"method": "r²SCAN+rVV10", "program": "dft", "energy_above_hull_meV_per_atom": 297, "band_gap_eV": 1.31, "band_gap_with_spin_orbit_eV": 1.3, "magnetic_order": "none"}, "notes_on_the_results": {"notes": ["The valence bands are as high at a point near k = (0.33, 0.33, 0.17), to within 0.01 eV."]}, "run_times": {"this_property": ["HSE06 single point with band energies (52 atoms, 18 k-points, bands at 6 k-points): 53 s on 32 vCPUs (AMD EPYC).", "HSE06 single point with band energies (52 atoms, 8 k-points, bands at 2 k-points): 47 s on 16 vCPUs (AMD EPYC).", "HSE06+SOC single point with band energies (52 atoms, 8 k-points, bands at 2 k-points): 3.2 min on 32 vCPUs (AMD EPYC).", "Together these used 2.4 vCPU-hours."]}}